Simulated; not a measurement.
{"formula": "Zn2GaO2N", "space_group": "Cmc2_1", "property": "Seebeck coefficient against doping and temperature", "of": {"carriers": "electrons"}, "method": {"name": "Boltzmann equation at a constant relaxation time, on HSE06's bands with spin–orbit coupling, as our own script fitted them to its levels and r²SCAN's", "program": "The DFT code and BoltzTraP2 26.3.1"}, "notes": ["BoltzTraP2 interpolated the bands from 138 k-points that symmetry leaves distinct, and misses further points near the edges by about 2 meV.", "Each mass is that of one parabolic band with as many electrons and the same conductivity or Seebeck coefficient.", "The values without an axis are for grains of all orientations side by side.", "While one sign of carrier conducts, the coefficient depends on how the relaxation time changes with energy, and not on its length. The second set of values has scattering in proportion to the density of states, which in doped crystals missed measurements by more, nearly always falling short, and sometimes had the wrong sign.", "The highest power factor is sought among the dopings of 10¹⁷ to 10²¹ per cm³ that give the coefficient the carriers' own sign, and leave the Fermi level within 0.5 eV of the gap.", "Doping only moves the Fermi level in the static crystal's bands, which is crude at 10²¹ per cm³. Phonon drag and polarons are left out, and whether the crystal can be so doped or so heated isn't calculated.", "The remaining notes are on the crystal's structure and ground state.", "The gap of an oxide of Zn, Cd, In or tetravalent Sn in r²SCAN is often half the real one."], "caution": "Some of these results are doubtful; see the notes after them.", "values": {"net_doping_per_cm3": [1e+18, 1e+19, 1e+20, 1e+21], "seebeck_coefficient_microvolt_per_K": {"300 K": [-302, -127, -34, null], "600 K": [-392, -203, -66, null], "900 K": [-447, -254, -96, null]}, "seebeck_coefficient_with_scattering_by_density_of_states_microvolt_per_K": {"300 K": [-253, -91, -17, null], "600 K": [-341, -157, -35, null], "900 K": [-393, -202, -55, null]}, "seebeck_coefficient_by_axis_microvolt_per_K": {"a": {"300 K": [-303, -128, -34, null], "600 K": [-393, -204, -66, null], "900 K": [-447, -254, -96, null]}, "b": {"300 K": [-302, -127, -33, null], "600 K": [-392, -203, -66, null], "900 K": [-447, -254, -96, null]}, "c": {"300 K": [-302, -127, -33, null], "600 K": [-392, -203, -66, null], "900 K": [-446, -253, -95, null]}}, "conductivity_over_relaxation_time_1e18_per_ohm_m_s": {"300 K": [0.12, 1.2, 10, null], "600 K": [0.12, 1.1, 10, null], "900 K": [0.11, 1.1, 10, null]}, "conductivity_over_relaxation_time_by_axis_1e18_per_ohm_m_s": {"a": {"300 K": [0.12, 1.2, 10, null], "600 K": [0.12, 1.1, 10, null], "900 K": [0.11, 1.1, 9.9, null]}, "b": {"300 K": [0.12, 1.2, 10, null], "600 K": [0.12, 1.1, 10, null], "900 K": [0.11, 1.1, 9.8, null]}, "c": {"300 K": [0.13, 1.2, 10, null], "600 K": [0.12, 1.2, 10, null], "900 K": [0.11, 1.1, 10, null]}}, "fermi_level_above_the_conduction_band_bottom_eV": {"300 K": [-0.02, 0.06, 0.32, null], "600 K": [-0.1, 0.03, 0.31, null], "900 K": [-0.21, -0.01, 0.29, null]}, "conductivity_mass_in_electron_masses": {"300 K": [0.23, 0.24, 0.27, null], "600 K": [0.24, 0.25, 0.28, null], "900 K": [0.25, 0.26, 0.28, null]}, "seebeck_mass_in_electron_masses": {"300 K": [0.22, 0.23, 0.24, null], "600 K": [0.23, 0.23, 0.24, null], "900 K": [0.23, 0.23, 0.25, null]}, "highest_power_factor_over_relaxation_time_1e10_W_per_m_K2_s": {"300 K": 1.9, "600 K": 5.3, "900 K": 9.6}, "doping_at_that_power_factor_per_cm3": {"300 K": 1e+19, "600 K": 3e+19, "900 K": 5e+19}, "seebeck_coefficient_at_that_power_factor_microvolt_per_K": {"300 K": -130, "600 K": -135, "900 K": -135}, "gap_of_these_bands_eV": 2.64}, "structure": {"cell": {"a": 9.607, "b": 5.59, "c": 5.229}, "sites": [["Zn", "8b", 0.1613, 0.1707, 0], ["Ga", "4a", 0, 0.3443, 0.4941], ["O", "8b", 0.1602, 0.1729, 0.6118], ["N", "4a", 0, 0.3433, 0.1331]], "relaxed_in": "r²SCAN", "starting_structure": "a calculated one from the Alexandria database"}, "ground_state": {"method": "r²SCAN", "program": "dft", "energy_above_hull_meV_per_atom": 18, "magnetic_order": "none"}, "notes_on_the_results": {"notes": ["The bands are r²SCAN's, corrected by a fit to HSE06's own levels at 42 k-points. Near the edges the fit misses a point that is left out of it by about 7 meV, on average.", "The bands have a gap of 2.64 eV, against a gap of 1.57 eV in r²SCAN with spin–orbit coupling.", "Within 0.3 eV of their bottom, the conduction bands have minima at Γ (one valley).", "A null Seebeck coefficient at one doping is where the Fermi level would lie over 0.5 eV beyond the gap, which wasn't calculated."], "on_the_method": {"known_error": "In our only tests with gaps over 1 eV in r²SCAN, on three oxides and TiCoSb, whose gaps reach 2.2 eV, it fell short of all 14 measured coefficients, typically by a third."}}, "run_times": {"this_property": ["r²SCAN+SOC single point with band energies, 6 runs (12 atoms, 72 k-points): from 11 s (bands at 9 k-points) to 24 s (bands at 62 k-points) on 16 vCPUs (AMD EPYC), summing to 98 s.", "r²SCAN+SOC single point with band energies (12 atoms, 72 k-points, bands at 4 k-points): 27 s on 4 vCPUs (AMD EPYC).", "Gaussian-process model of a hybrid's correction to the bands, 3 runs: 2 s each on 4 vCPUs (AMD EPYC), summing to 6 s.", "HSE06+SOC single point with band energies, 2 runs (12 atoms, 36 k-points, light settings): 2.6 min (bands at 12 k-points) and 3.0 min (bands at 18 k-points) on 16 vCPUs (AMD EPYC).", "BoltzTraP2, band interpolation and Boltzmann transport (12 atoms, 12 bands, 138 irreducible k-points): 19 s on 4 vCPUs (AMD EPYC).", "BoltzTraP2, band interpolation and search for valleys (12 atoms, 12 bands, 138 irreducible k-points): 21 s on 4 vCPUs (AMD EPYC).", "Together these used 2.0 vCPU-hours."]}}